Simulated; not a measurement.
{"formula": "Rb2BaCdSb2", "space_group": "Pmc2_1", "property": "electric field gradients and quadrupole couplings", "method": {"name": "r²SCAN+rVV10", "program": "dft", "known_error": "In our tests on 74 crystals, 83 quadrupole couplings of various elements lay typically 10% from the measured ones, and within 25% four times in five, though small ones can be far off."}, "notes": ["The gradients are for atoms at rest. Vzz is the tensor's principal value of largest size. A coupling is the size of eQVzz/h, for the isotope's tabulated quadrupole moment Q (Stone, IAEA, INDC(NDS)-0833, 2021). A site's number counts its element's sites in the structure's order.", "Spin–orbit coupling is left out, which can move the gradients at and beside Sb. In our tests it moved some heavy elements' by next to nothing, and Bi's in Bi₂Se₃ by over half.", "The remaining notes are on the crystal's structure and ground state.", "Without spin–orbit coupling, a narrow gap in r²SCAN+rVV10 of a compound of Sb, Te, Hg or Tl can be too wide as well as too narrow.", "With spin–orbit coupling a gap in r²SCAN+rVV10 is usually too narrow, so it needn't be nearer the real one than the gap without."], "caution": "Some of these results are doubtful; see the notes after them.", "values": {"sites": {"Rb1": {"Vzz_1e21_V_per_m2": -4.52, "asymmetry": 0.55, "isotope": "87Rb", "quadrupole_coupling_size_MHz": 14.6, "highest_NQR_line_MHz": 7.65}, "Rb2": {"Vzz_1e21_V_per_m2": 4.51, "asymmetry": 0.47, "isotope": "87Rb", "quadrupole_coupling_size_MHz": 14.6, "highest_NQR_line_MHz": 7.54}, "Ba": {"Vzz_1e21_V_per_m2": 5.09, "asymmetry": 0.13, "isotope": "137Ba", "quadrupole_coupling_size_MHz": 29.0, "highest_NQR_line_MHz": 14.6}, "Cd": {"Vzz_1e21_V_per_m2": -4.24, "asymmetry": 0.77}, "Sb1": {"Vzz_1e21_V_per_m2": -21.4, "asymmetry": 0.9, "Vzz_axis": "at 88° to its shortest bond (to Cd)", "isotope": "121Sb", "quadrupole_coupling_size_MHz": 281, "highest_NQR_line_MHz": 75.6}, "Sb2": {"Vzz_1e21_V_per_m2": -23.0, "asymmetry": 0.93, "Vzz_axis": "along a", "isotope": "121Sb", "quadrupole_coupling_size_MHz": 302, "highest_NQR_line_MHz": 80.7}}}, "structure": {"cell": {"a": 5.118, "b": 10.149, "c": 8.528}, "sites": [["Rb", "2a", 0, 0.1588, 0], ["Rb", "2b", 0.5, 0.0755, 0.316], ["Ba", "2a", 0, 0.4544, 0.333], ["Cd", "2b", 0.5, 0.3279, 0.6801], ["Sb", "2a", 0, 0.1917, 0.5943], ["Sb", "2b", 0.5, 0.3926, 0.0448]], "relaxed_in": "r²SCAN+rVV10", "starting_structure": "a calculated one, made by putting other elements into a structure from the Materials Project or the Crystallography Open Database and relaxing it with the learned potential PET-OMat"}, "ground_state": {"method": "r²SCAN+rVV10", "program": "dft", "energy_above_hull_meV_per_atom": 0, "magnetic_order": "none"}, "notes_on_the_results": {"notes": ["By Löwdin's projections, Sb1's p orbital along the axis of Vzz holds 1.61 electrons, and the two across it 1.46 each on average; Sb2's p orbital along the axis of Vzz holds 1.49 electrons, and the two across it 1.41 each on average. These counts move charge from anions to cations, so they compare only between sites with like neighbours, and to about 0.03 electron. In our tests an imbalance of under 0.2 electron followed the gradient poorly.", "Where the asymmetry is near 1, Vzz's sign and axis say little."]}, "run_times": {"this_property": ["r²SCAN+rVV10 single point with electric field gradients (12 atoms, 90 k-points): 44 s on 4 vCPUs (AMD EPYC).", "r²SCAN+rVV10 single point (12 atoms, 90 k-points): 52 s on 4 vCPUs (AMD EPYC).", "Together these used 6.4 vCPU-minutes."]}}